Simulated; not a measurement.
{"formula": "CrRhPt4", "space_group": "Fddd", "property": "Bader charges", "method": {"name": "r²SCAN, with Bader's analysis of the density", "program": "our DFT code", "known_error": "In our tests on over 100 crystals, our DFT code's and VASP's mean charges of an element differed by 0.01 e in the median, and by about 0.3 e at most, in perchlorates, where our DFT code's match a calculation with all the electrons."}, "notes": ["Sites are numbered by element in the order of the structure's list, and are given only where an element's atoms differ by 0.05 e or more.", "A Bader charge is not an oxidation state: in a salt it's usually smaller, and in an alloy it also counts how the atoms share the space.", "Our own script averages the atoms' charges, and gives any maximum of the density on a bond between two like atoms of a non-metal or metalloid to those atoms.", "Electrons between the atoms, as in an electride, count as an atom's unless the density has a maximum there.", "The values leave out spin–orbit coupling.", "The remaining notes are on the crystal's structure and ground state.", "r²SCAN puts the magnetic metals Cr, Fe and Co too low in energy beside many of their compounds, so one that has been made can seem unstable, most of all where that element is among its competing phases.", "r²SCAN can give a metal moments that are too large, or that the real one lacks, and can choose the wrong order."], "caution": "The crystal's structure or ground state is in some doubt; see the notes after the results.", "structure": {"origin_choice": 2, "cell": {"a": 5.477, "b": 7.756, "c": 16.647}, "sites": [["Cr", "8a", 0.125, 0.125, 0.125], ["Rh", "8b", 0.125, 0.125, 0.625], ["Pt", "16g", 0.125, 0.125, 0.2943], ["Pt", "16g", 0.125, 0.125, 0.4582]], "relaxed_in": "r²SCAN", "starting_structure": "a calculated one from the Alexandria database"}, "values": {"mean_charges_e": {"Cr": 1.17, "Rh": 0.11, "Pt": -0.32}, "charges_of_unlike_sites_e": {"Pt1": -0.36, "Pt2": -0.28}, "mean_basin_volumes_Å3": {"Cr": 9.5, "Rh": 13.9, "Pt": 16.2}}, "ground_state": {"method": "r²SCAN", "program": "our DFT code", "energy_above_hull_meV_per_atom": 25, "magnetic_order": "antiferromagnetic"}, "notes_on_the_results": {"notes": ["The remaining notes are on the crystal's structure and ground state.", "In its magnetic order, a distortion shifts atoms by up to 0.01 Å, which is averaged out in the structure that is given."]}, "run_times": {"this_property": ["Our DFT code, r²SCAN single point with Bader charges (24 atoms, 270 k-points, spin-polarised): 2.4 min on 16 vCPUs (Intel Xeon)."]}}